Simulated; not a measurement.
{"formula": "Na2SrAg2As2", "space_group": "R-3m", "property": "Bader charges", "method": {"name": "r²SCAN, with Bader's analysis of the density", "program": "our DFT code", "known_error": "In our tests on over 100 crystals, our DFT code's and VASP's mean charges of an element differed by 0.01 e in the median, and by about 0.3 e at most, in perchlorates, where our DFT code's match a calculation with all the electrons."}, "notes": ["A Bader charge is not an oxidation state: in a salt it's usually smaller, and in an alloy it also counts how the atoms share the space.", "Our own script averages the atoms' charges, and gives any maximum of the density on a bond between two like atoms of a non-metal or metalloid to those atoms.", "Electrons between the atoms, as in an electride, count as an atom's unless the density has a maximum there."], "caution": "The crystal's structure or ground state is in some doubt; see the notes after the results.", "values": {"mean_charges_e": {"Na": 0.8, "Sr": 1.46, "Ag": -0.27, "As": -1.26}, "mean_basin_volumes_Å3": {"Na": 9.8, "Sr": 19.7, "Ag": 26.7, "As": 34.0}}, "structure": {"cell": {"a": 4.603, "c": 26.288}, "sites": [["Na", "6c", 0, 0, 0.1368], ["Sr", "3a", 0, 0, 0], ["Ag", "6c", 0, 0, 0.4147], ["As", "6c", 0, 0, 0.2552]], "relaxed_in": "r²SCAN", "starting_structure": "a calculated one from the Alexandria database"}, "ground_state": {"method": "r²SCAN", "program": "our DFT code", "energy_above_hull_meV_per_atom": 32, "magnetic_order": "none"}, "notes_on_the_results": {"notes": ["The remaining notes are on the crystal's structure and ground state.", "The ground state's bands, in r²SCAN, touch or overlap only slightly, and that functional can close a real gap."]}, "run_times": {"this_property": ["Our DFT code, r²SCAN single point with Bader charges (7 atoms, 578 k-points): 26 s on 4 vCPUs (Intel Xeon)."]}}